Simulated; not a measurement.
{"film": "amorphous InGaZnO₄", "defect": "an oxygen vacancy", "method": "Plane-wave PAW DFT in VASP 6.6.1, with the potentials In_d, Ga_d_GW, Zn, O and H, at 450 eV, in a periodic amorphous cell of about 72 metal atoms, made self-consistent at the one k-point (¼, ¼, ¼). Each run begins with a rough one in PBEsol, which in a charged cell gives a BRMIX warning, as it starts from neutral atoms. Every run is a single point at a structure that r²SCAN relaxed in our DFT code, in a cell that a learned potential had quenched. A defect's structure is a minimum from a search about one site. It needn't be the lowest there, nor its charge the stable one. The cell has one defect for about 100 O, and a uniform background cancels any charge. Its O are matched to the perfect film's by the least movement, which also names any vacant site, and a distance from the defect is from the nearest of that site and its H. r²SCAN and LAK are meta-GGAs, and HSE06 is a screened hybrid. A shift is a core electron's binding energy, as XPS sees it, less its element's mean in the perfect cell. An initial-state shift has no hole, and is that of the depth of r²SCAN's 1s level, for the metals too. A shift with the hole comes from the cost in total energy of taking an electron from one atom's O 1s, In 3d, Ga 2p or Zn 2p shell and out of the cell, while the valence electrons relax, without spin, and the atoms and the other core electrons are held. That cost less the 1s level's depth is set against its mean over eight O, or two atoms of that metal, drawn at random from the perfect cell, and the difference is added to the initial-state shift. A defect's cell is aligned with the perfect one on the levels of the half of the atoms that lie furthest from the defect. The atoms described are any hydroxyl's O, the nearest metal to any H on metal and, where electrons are trapped, the nearby metal or pair of metals whose spheres gain most s electrons in r²SCAN. Beside an H, those must also match the metals that hold the electrons in our DFT code. If that leaves no O or no metal, the most changed one is added, which is that within 4 Å whose 1s level the defect moves most, up or down. In, Ga and Zn count as bonded to O within 2.65, 2.35 and 2.5 Å, and to H within 2.45, 2.2 and 2.25, and H to O within 1.3.", "film's_making": "The film is modelled by 8 cubic, periodic and stoichiometric cells of 168 atoms, with no surface and no hydrogen of their own. A learned potential cooled each from a melt, at 10 K/ps from 1,900 to 700 K, at no pressure. r²SCAN relaxed the cells to zero pressure, though a cube keeps a shear stress of about 1 GPa, and aged them: it put a vacancy (neutral, and +2) or a proton at each O, or a hydride beside each metal atom, relaxed, undid that and relaxed again, and kept any form that was over 0.04 eV lower with no O–O or metal–metal bond. A wider search can still find lower ones. A sputtered or ALD film isn't made so, and its structure may differ.", "known_errors": "An initial-state shift can have the wrong sign beside a defect: in our first 450 or so defects, r²SCAN's hole added 0.4 to 1.0 eV at a hydroxyl, and took 0.3 to 1.0 eV from a metal with trapped electrons, 0.2 ± 0.1 from a hydride's metal and 0.1 ± 0.2 from an O beside a vacancy. Beside a charged defect that was alone, with no free carriers, the shifts would be roughly 0.2 eV higher for each positive charge and lower for each negative one, which can be 100% of them, and that isn't added. The few drawn atoms leave the zero of the shifts with a hole unsure by about 0.04 eV, or 8% of a shift of 0.5 eV. In five defects' cells, a cutoff of 600 eV or four k-points moved r²SCAN's shifts by at most 0.01 eV, or 2% of their mean size. Between gases, such shifts were within about 5% of those of PySCF with all electrons, though each metal had only two or three gases. No larger cell was tried, and no second code has repeated a film.", "lab_check": "Against hydroxyls' measured O 1s shifts in eight crystalline hydroxides and oxyhydroxides, r²SCAN's were 14% (0.16 eV) off on average, mostly too small, which passes our bar of 25%. LAK's and HSE06's were 12% off. In amorphous InGaZnO₄, ZnGa₂O₄ and ZnAl₂O₄, seven separations of O 1s from a metal's line, less the same in that metal's own oxide, were 92% (0.23 eV) off in r²SCAN, which misses that bar, though the sources themselves scatter by 0.1 to 0.3 eV. The shifts of metal–metal bonds in GaSe and InSe had the right sign and were 33% too small, but are too few for a test. No shift at a vacancy or a hydride was checked.", "series": "XPS shifts: oxygen vacancies in amorphous InGaZnO₄", "cell": {"name": "cell 5, site 80", "atoms_with_no_defect": "In24 Ga24 Zn24 O96", "side_Å": 12.84, "film's_density_g/cm³": 5.84}, "charge": "0", "metals_about_the_vacant_site_in_the_perfect_film": "InZn3", "atoms_within_4_Å_of_the_defect_or_described_below,_by_their_numbers_in_this_cell,_xyz_in_Å": "the vacant site: 0.00 0.00 0.00; In 21: -0.30 -1.24 -0.77; Zn 69: -0.27 1.33 -1.42; Zn 71: -1.13 0.81 1.57; Zn 58: 2.11 -0.10 0.76; O 112: 0.96 1.02 1.95; O 152: 1.79 -1.54 -0.56; O 162: -0.79 -0.21 -2.63; O 85: -2.75 0.87 0.45; O 137: -0.88 -3.25 -0.69; O 150: 1.12 2.40 -2.21; O 79: -1.91 -0.52 2.89; O 83: -1.69 2.52 -1.99; O 105: 3.59 0.50 -0.53; O 81: 0.35 3.69 0.45; Ga 40: 1.14 0.30 3.69; Zn 64: 1.42 3.10 1.96; In 23: 3.13 -0.97 -2.17; O 165: 3.28 -1.37 1.73", "atoms": [{"line": "O 1s of atom 112", "is": "the most changed O within 4 Å", "neighbours_(and_how_many_O_each_metal_has)": "Ga at 1.89 Å (4 O), Zn at 2.00 Å (4 O), Zn at 2.12 Å (4 O), Zn at 2.13 Å (4 O)", "from_the_defect_Å": 2.41, "in_the_perfect_film": "Ga at 1.84 Å (4 O), Zn at 2.00 Å (4 O), Zn at 2.10 Å (5 O), Zn at 2.22 Å (5 O)", "moved_from_there_Å": 0.22, "initial-state_shift_in_r²SCAN_eV": 0.91, "of_which_the_change_from_the_perfect_film_eV": 0.85, "shift_with_the_hole_eV": {"r²SCAN": 0.61, "LAK": 0.57, "HSE06": 0.61}}, {"line": "In 3d of atom 21", "is": "a metal with a share of the trapped electrons", "neighbours": "O at 2.09, 2.12 and 2.19 Å; nearest metal Zn at 2.65 Å", "from_the_defect_Å": 1.49, "in_the_perfect_film": "O at 2.05, 2.08, 2.12, 2.16 and 2.20 Å; nearest metal Zn at 2.96 Å", "moved_from_there_Å": 0.81, "s_electrons_gained_in_r²SCAN": 0.16, "initial-state_shift_in_r²SCAN_eV": 0.46, "of_which_the_change_from_the_perfect_film_eV": 0.64, "shift_with_the_hole_eV": {"r²SCAN": -0.27, "LAK": -0.29, "HSE06": -0.29}}], "other_atoms_within_4_Å": {"columns": "the atom (and its neighbours), its distance from the defect in Å, its initial-state shift in r²SCAN, and the change in that from the perfect film, in eV", "rows": ["Zn 69 (3 O, was 4 O) 1.96 0.98 0.90", "Zn 71 (4 O, was 5 O) 2.10 0.69 0.72", "Zn 58 (4 O, was 5 O) 2.24 0.54 0.61", "O 152 (In3Zn) 2.43 -0.26 0.24", "O 162 (In3Zn) 2.76 0.10 0.17", "O 85 (InGaZn) 2.92 -0.16 0.19", "O 137 (In3Zn) 3.43 0.40 0.11", "O 150 (Ga2Zn) 3.45 0.24 0.11", "O 79 (InGaZn) 3.51 -0.10 0.08", "O 83 (In3Zn) 3.62 0.10 0.02", "O 105 (In3Zn) 3.66 0.15 0.03", "O 81 (InGaZn) 3.73 0.15 0.14", "Ga 40 (4 O) 3.87 0.41 0.28", "Zn 64 (4 O) 3.93 0.14 0.33", "In 23 (6 O) 3.93 0.42 0.00", "O 165 (In2Zn2) 3.96 -0.56 -0.01"]}, "initial-state_shifts_in_r²SCAN_of_the_cell's_95_O": {"mean_change_from_the_perfect_film_of_the_11_within_4_Å_eV": 0.18, "greatest_eV": {"here": 0.91, "at_the_same_sites_in_the_perfect_film": 0.68}, "number_over_+0.8_eV": {"here": 1, "at_the_same_sites_in_the_perfect_film": 0}}, "mean_seconds_for_one_hole_on_16_vCPUs,_with_the_last_two_starting_from_r²SCAN's_orbitals": {"the start in PBEsol": 286, "r²SCAN": 595, "LAK": 760, "HSE06": 2924}, "run_times": ["r²SCAN ground state, with core levels and field gradients, in VASP, 2 runs (167 to 168 atoms): 502 to 1,411 s each on 16 vCPUs (AMD EPYC, Intel Xeon).", "single points with a core hole in r²SCAN, then LAK, then HSE06, in VASP, 2 runs (167 atoms): 3,566 to 5,569 s each on 16 vCPUs (AMD EPYC, Intel Xeon).", "LAK ground state, with core levels and field gradients, in VASP (167 atoms): 817 s on 16 vCPUs (AMD EPYC).", "HSE06 ground state, with core levels and field gradients, in VASP (167 atoms): 3,262 s on 16 vCPUs (Intel Xeon)."]}